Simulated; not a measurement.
{"formula": "Hf2TiNi3PdAs4", "space_group": "Pm", "property": "plasma frequency and Fermi velocity", "method": {"name": "r²SCAN", "program": "The DFT code and BoltzTraP2 26.3.1", "known_error": "In our tests on 28 metals, its plasma frequencies missed the measured ones by 13% in the median and were mostly too high, most of all in the magnets Fe and FeSn, at 1.7 and 2.6 times the measured."}, "notes": ["BoltzTraP2 interpolated the bands from 2275 irreducible k-points. The sums over the Fermi surface are at 300 K, without spin–orbit coupling. The plasma frequency is Drude's, unscreened. All electrons are taken to have one mean free path λ, which isn't calculated. Correlations that make electrons heavier are left out."], "caution": "Some of these results are doubtful; see the notes after them.", "values": {"plasma_frequency_eV": 0.97, "rms_fermi_velocity_1e5_m_per_s": 2.06, "resistivity_times_mean_free_path_1e-16_ohm_m2": 121, "lowest_plasma_frequency_eV": 0.76, "highest_plasma_frequency_eV": 1.11, "resistivity_times_mean_free_path_along_best_axis_1e-16_ohm_m2": 95.2, "resistivity_times_mean_free_path_along_worst_axis_1e-16_ohm_m2": 186}, "structure": {"cell": {"a": 6.445, "b": 3.776, "c": 7.254, "beta": 89.88}, "sites": [["Hf", "1a", 0, 0, 0], ["Hf", "1b", 0.4521, 0.5, 0.5034], ["Ti", "1a", 0.5168, 0, 0.1222], ["Ni", "1a", 0.6029, 0, 0.7555], ["Ni", "1b", 0.3589, 0.5, 0.8717], ["Ni", "1b", 0.8184, 0.5, 0.2503], ["Pd", "1a", 0.121, 0, 0.3806], ["As", "1a", 0.2258, 0, 0.7066], ["As", "1a", 0.7349, 0, 0.4364], ["As", "1b", 0.2354, 0.5, 0.1752], ["As", "1b", 0.7235, 0.5, 0.9215]], "relaxed_in": "r²SCAN", "starting_structure": "a calculated one from the Open Quantum Materials Database"}, "ground_state": {"method": "r²SCAN", "program": "dft", "energy_above_hull_meV_per_atom": 24, "magnetic_order": "none"}, "notes_on_the_results": {"notes": ["The plasma frequency is 1.11 eV along b, 0.99 at 10° from [10−1] and 0.76 at 4° from [101], with a root mean square of 0.97. On their own k-mesh, these sums have 0.14 states per eV and atom at the Fermi level.", "The resistivity times λ is 95.2 × 10⁻¹⁶ Ω m² along b, 112 at 9° from [10−1] and 186 at 2° from [101], with a harmonic mean of 121.", "In this method it has few carriers, whose number rests on a slight overlap of the bands, so these figures are only rough."]}, "run_times": {"this_property": ["r²SCAN single point with band energies, 8 runs (11 atoms, 252 k-points): from 16 s (bands at 124 k-points) to 1.7 min (bands at 320 k-points) on 16 vCPUs, summing to 7.8 min.", "BoltzTraP2, band interpolation and Boltzmann transport, 4 runs (11 atoms, 4 bands): from 2 s (124 irreducible k-points) to 22 s (2,275 irreducible k-points) on 4 vCPUs (AMD EPYC), summing to 31 s.", "Together these used 2.1 vCPU-hours."]}}